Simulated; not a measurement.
{"material": "amorphous SiO₂/largely crystalline HfO₂ with an oxide layer of 50% P and 50% Yb, at 3.6×10¹⁴ cations/cm²", "family": "thinner and thicker dipole layers between amorphous silica and largely crystalline hafnia", "design": {"dopant": "P", "codopant": "Yb", "share": 50, "cations": 4}, "added_cations_1e14_per_cm2": {"P": 1.81, "Yb": 1.81}, "method": "Learned potentials made this structure. NEP89 quenched the two films, and PET-MAD relaxed them, and then, with every mass set to 25 u, melted the middle of the stack at 5000 K, held it at 3200 K for 4.5 ps, cooled it to 1400 K in 9 ps and then to 100 K, and relaxed it. r²SCAN in VASP at 420 eV (PAW, Γ point, dipole correction) then relaxed it for up to 12 steps, towards 0.12 eV/Å. Atoms tagged 0 stayed where the potentials put them, and those tagged 2 moved as one body. A threshold shift is the vacuum step of a blank, which is the same stack with a layer of HfO₂, less this stack's. The learned potential is poor for open 4f shells, so it melted Lu in place of Yb, and only the DFT relaxation tells the two apart. There Yb is trivalent, with its 4f electrons held in the core, so their levels are left out of the gap. In trials with P alone, at eight cations a cell, no chain of bonds joined the silica to the hafnia in 3 of 16 cells. The shift of such a cell is that of two separate faces with the oxide between them, and not of a bonded gate stack. Our DFT code has no PAW file of Eu, Gd or Yb with 4f in the core, so VASP calculated these cells. The undoped ones are our DFT code's. The blank's layer has as many cations as this one. What HSE06 adds to the blank is taken from a blank with eight. No cell was tested for whether bonds still join the silica to the hafnia.", "check_against_measurements": "At this dose the method failed its check. With La, Al and Y, mean shifts from the blank were 0.165 V off, where predicting no shift gives 0.166, though the three came out in the measured order. From the stack with no layer, which wasn't the check's zero, they were 0.05 V off. The measured values were interpolated or scaled from other doses, and the other elements and quantities are unchecked at this one. No measured shift was compared for P. No measured shift was compared for Yb.", "limits": "There is no silicon channel, gate metal or fixed charge, and the layer was put at the interface by hand. The potentials have no explicit long-range electrostatics. PET-MAD's energies favour large dipoles more than r²SCAN's do, so it probably exaggerates differences between layers. The slab's free faces can set its gap. The melt's height is fixed by an assumed volume for each oxide, which the added thickness mostly repeats.", "note": "This is one small glass. Its step scatters from glass to glass by 0.6 to 1.2 V, depending on the layer, so only the mean of many is a prediction. A state's shares are of its weight inside VASP's PAW spheres, and another division would give other shares.", "zero_of_the_shifts": "The blank only adds HfO₂ to HfO₂, which should shift nothing, yet its vacuum step lies 0.21 ± 0.05 V from that of the stack with no layer, for an unknown cause. So the zero of these shifts is unsure by about that much, and those from the blank were mostly more negative than the measured ones. This layer's mean shift is negative from the blank and positive from the stack with no layer, so the calculation doesn't show which way it moves a threshold.", "threshold_shift_of_all_cells_V": {"mean": -0.205, "standard_error": 0.078, "cells": 126, "mean_from_the_stack_with_no_layer": 0.014}, "r2SCAN": {"vacuum_step_hafnia_less_silica_eV": -0.961, "slab_gap_eV": 3.043, "highest_filled_state_shares": {"Si": 0.0, "O": 0.95, "Hf": 0.05, "P": 0.0, "Yb": 0.0}, "lowest_empty_state_shares": {"Si": 0.0, "O": 0.13, "Hf": 0.87, "P": 0.0, "Yb": 0.0}, "threshold_shift_V": -1.207, "largest_force_left_eV_per_angstrom": 0.088, "dopants": {"P": {"effective_coordination_number": 3.88, "oxygen_bond_angstrom": 1.537, "share_of_its_oxygens_on_Si": 0.12, "share_of_its_oxygens_on_Hf": 0.62}, "Yb": {"effective_coordination_number": 5.67, "oxygen_bond_angstrom": 2.248, "share_of_its_oxygens_on_Si": 0.33, "share_of_its_oxygens_on_Hf": 0.56}}, "Si_O_Si_bridges": 44, "oxygens_on_one_Si": 7, "O_O_bonds": 0}, "structure_from_the_learned_potentials": {"cell_angstrom": [10.5, 10.5, 28.0], "elements": "Si Si O O Si O Si O Si Si O O O O O O Si O O Si O O Si O O O O O Si O O O O Si O O Si Si O O Si O Si Si O O Si Si O O O O O O Si O O O O O O O Si O O Si O Si Si O O Si O O O O O O Hf O Hf O O O Hf O O O O O O O Hf O O Hf O O O Hf O Hf Hf Hf Hf O Hf O Hf Hf O Hf O O O O O Hf O O Hf Hf O O Hf Hf O O O O O O O O O Hf Hf O O O Hf O Hf Hf O P O O Yb O O O O P O Yb", "tags": "010100001110000111011110010011111110011000011100010101100011100111101110222111122111211111221222111121221221211221212112212121111211122211211112111111111111", "positions_angstrom": [[4.026, 0.804, 5.973], [8.86, 4.632, 10.296], [7.85, 9.579, 5.127], [5.69, 7.599, 12.436], [6.425, 9.243, 5.885], [7.815, 1.216, 8.341], [9.622, 6.257, 5.802], [5.628, 2.714, 8.62], [5.064, 7.802, 10.964], [2.776, 2.469, 10.436], [6.07, 4.641, 12.954], [0.784, 2.546, 5.282], [5.471, 4.987, 5.333], [0.204, 5.222, 5.102], [9.85, 6.064, 7.421], [6.04, 7.559, 9.697], [6.994, 2.169, 9.391], [1.828, 9.961, 9.381], [6.724, 6.075, 7.394], [6.658, 6.203, 9.016], [10.203, 4.414, 9.422], [3.528, 3.827, 10.011], [2.107, 3.369, 13.207], [9.876, 7.841, 5.455], [8.093, 5.905, 5.293], [5.246, 9.581, 10.954], [2.8, 4.302, 5.221], [1.184, 4.244, 7.295], [6.755, 8.418, 13.416], [6.688, 1.188, 10.683], [1.668, 6.174, 8.963], [2.015, 1.997, 9.098], [6.072, 9.222, 14.608], [4.685, 4.01, 8.908], [5.612, 5.124, 9.561], [3.598, 0.368, 7.506], [8.024, 10.09, 8.25], [2.041, 6.692, 10.459], [2.836, 9.994, 18.407], [4.524, 2.376, 5.817], [1.084, 0.961, 5.585], [5.212, 10.276, 5.501], [9.383, 9.387, 5.697], [6.936, 10.124, 10.931], [0.855, 4.335, 13.526], [9.409, 4.904, 11.787], [1.238, 4.073, 5.683], [2.177, 0.593, 8.295], [4.113, 4.438, 7.474], [4.492, 0.696, 13.158], [6.049, 7.687, 5.486], [3.618, 7.157, 10.673], [2.629, 0.649, 5.105], [7.929, 9.558, 9.782], [0.243, 5.497, 12.556], [6.734, 9.429, 7.487], [9.28, 9.691, 7.302], [1.032, 0.646, 7.173], [7.901, 3.352, 10.006], [1.872, 2.611, 11.769], [1.102, 7.951, 10.749], [10.432, 10.447, 5.004], [4.257, 4.004, 5.916], [10.19, 1.657, 16.212], [8.082, 5.945, 9.722], [1.398, 9.529, 10.901], [0.178, 10.103, 11.716], [0.467, 5.274, 8.315], [4.055, 0.149, 11.752], [7.462, 9.536, 12.328], [3.897, 1.316, 10.667], [6.55, 6.152, 5.8], [5.401, 9.716, 22.184], [7.867, 8.297, 20.842], [2.851, 9.84, 22.298], [8.092, 0.555, 16.556], [1.529, 5.608, 11.524], [0.054, 1.007, 20.249], [9.476, 1.15, 18.253], [10.374, 9.868, 22.341], [9.703, 1.294, 21.988], [5.576, 9.946, 18.556], [0.118, 8.142, 20.257], [4.341, 5.731, 14.484], [9.47, 4.631, 21.855], [2.496, 10.184, 15.097], [9.115, 0.484, 14.216], [0.095, 4.916, 20.127], [0.045, 4.64, 16.474], [0.558, 2.799, 18.476], [2.962, 6.498, 22.225], [7.891, 4.445, 20.671], [4.284, 1.199, 18.251], [0.466, 2.956, 22.134], [8.336, 6.323, 22.316], [6.622, 9.902, 20.615], [5.143, 0.648, 16.364], [8.056, 5.222, 16.61], [5.561, 2.827, 17.946], [1.386, 3.172, 16.638], [5.43, 1.241, 20.379], [4.044, 8.391, 18.466], [4.106, 8.18, 21.736], [1.796, 2.952, 20.609], [6.448, 9.519, 16.559], [2.619, 8.207, 20.322], [1.507, 9.903, 20.691], [2.876, 1.717, 16.843], [4.158, 0.994, 21.988], [9.014, 8.24, 18.531], [10.191, 6.876, 17.663], [9.528, 7.972, 21.893], [0.276, 6.383, 22.197], [5.318, 8.063, 20.113], [2.696, 4.745, 20.381], [8.031, 2.603, 15.163], [5.683, 1.684, 22.996], [4.266, 4.424, 18.534], [8.027, 8.278, 16.822], [8.553, 2.903, 22.697], [6.832, 6.272, 20.798], [3.736, 1.158, 15.017], [7.942, 0.813, 21.267], [2.536, 7.775, 16.785], [4.225, 4.881, 21.89], [6.819, 3.653, 16.554], [0.04, 8.633, 15.3], [0.05, 9.898, 17.955], [3.645, 6.403, 18.591], [3.382, 2.958, 22.059], [5.348, 4.883, 20.216], [2.151, 2.499, 14.567], [5.445, 5.188, 17.024], [5.454, 6.71, 22.172], [2.636, 1.089, 20.467], [1.589, 6.407, 20.627], [1.417, 9.344, 16.497], [8.12, 6.483, 19.149], [5.914, 4.236, 22.676], [3.284, 2.809, 19.074], [3.877, 6.293, 16.324], [5.121, 7.973, 16.828], [9.41, 4.85, 18.126], [6.743, 2.75, 21.757], [10.411, 6.785, 13.425], [4.916, 4.413, 13.829], [8.215, 10.185, 19.028], [2.832, 4.588, 16.878], [9.784, 9.075, 13.36], [8.366, 3.006, 18.014], [3.635, 3.925, 13.011], [2.791, 9.67, 11.778], [8.071, 7.685, 13.936], [8.848, 1.342, 15.418], [5.155, 3.344, 14.966], [9.38, 6.746, 15.583]]}, "structure_after_r2SCAN": {"cell_angstrom": [10.5, 10.5, 28.0], "elements": "Si Si O O Si O Si O Si Si O O O O O O Si O O Si O O Si O O O O O Si O O O O Si O O Si Si O O Si O Si Si O O Si Si O O O O O O Si O O O O O O O Si O O Si O Si Si O O Si O O O O O O Hf O Hf O O O Hf O O O O O O O Hf O O Hf O O O Hf O Hf Hf Hf Hf O Hf O Hf Hf O Hf O O O O O Hf O O Hf Hf O O Hf Hf O O O O O O O O O Hf Hf O O O Hf O Hf Hf O P O O Yb O O O O P O Yb", "tags": "010100001110000111011110010011111110011000011100010101100011100111101110222111122111211111221222111121221221211221212112212121111211122211211112111111111111", "positions_angstrom": [[4.026, 0.804, 5.973], [8.855, 4.592, 10.292], [7.85, 9.579, 5.127], [5.677, 7.469, 12.345], [6.425, 9.243, 5.885], [7.815, 1.216, 8.341], [9.622, 6.257, 5.802], [5.628, 2.714, 8.62], [5.045, 7.754, 10.894], [2.764, 2.43, 10.413], [6.018, 4.298, 12.865], [0.784, 2.546, 5.282], [5.471, 4.987, 5.333], [0.204, 5.222, 5.102], [9.85, 6.064, 7.421], [6.03, 7.554, 9.63], [6.981, 2.148, 9.397], [1.804, 9.947, 9.364], [6.724, 6.075, 7.394], [6.662, 6.182, 9.01], [10.196, 4.406, 9.408], [3.522, 3.794, 10.019], [2.03, 3.124, 13.157], [9.876, 7.841, 5.455], [8.093, 5.905, 5.293], [5.219, 9.524, 10.906], [2.8, 4.302, 5.221], [1.184, 4.244, 7.295], [6.742, 8.277, 13.324], [6.661, 1.141, 10.666], [1.657, 6.178, 8.952], [2.019, 2.007, 9.055], [6.044, 9.009, 14.546], [4.677, 4.002, 8.914], [5.599, 5.122, 9.567], [3.598, 0.368, 7.506], [8.024, 10.09, 8.25], [2.023, 6.666, 10.456], [2.724, 9.662, 18.204], [4.524, 2.376, 5.817], [1.084, 0.961, 5.585], [5.212, 10.276, 5.501], [9.383, 9.387, 5.697], [6.913, 10.077, 10.904], [0.872, 4.191, 13.488], [9.419, 4.827, 11.783], [1.238, 4.073, 5.683], [2.177, 0.593, 8.295], [4.113, 4.438, 7.474], [4.5, 0.561, 13.117], [6.049, 7.687, 5.486], [3.592, 7.14, 10.612], [2.629, 0.649, 5.105], [7.934, 9.533, 9.77], [0.272, 5.373, 12.54], [6.734, 9.429, 7.487], [9.28, 9.691, 7.302], [1.032, 0.646, 7.173], [7.898, 3.319, 10.006], [1.761, 2.475, 11.68], [1.066, 7.912, 10.767], [10.432, 10.447, 5.004], [4.257, 4.004, 5.916], [10.083, 1.356, 16.115], [8.075, 5.914, 9.736], [1.359, 9.501, 10.876], [0.128, 10.064, 11.68], [0.467, 5.274, 8.315], [4.037, 0.078, 11.7], [7.409, 9.44, 12.283], [3.879, 1.267, 10.638], [6.55, 6.152, 5.8], [5.155, 9.363, 22.009], [7.621, 7.944, 20.666], [2.606, 9.487, 22.122], [8.003, 0.231, 16.408], [1.54, 5.549, 11.503], [-0.197, 0.648, 20.104], [9.352, 0.805, 18.122], [10.128, 9.515, 22.165], [9.457, 0.94, 21.812], [5.426, 9.587, 18.452], [-0.119, 7.79, 20.104], [4.279, 5.402, 14.363], [9.224, 4.278, 21.68], [2.437, 9.89, 14.966], [9.053, 0.263, 14.079], [-0.155, 4.575, 19.958], [-0.064, 4.29, 16.454], [0.507, 2.37, 18.404], [2.717, 6.144, 22.05], [7.645, 4.092, 20.496], [4.165, 0.881, 18.146], [0.22, 2.603, 21.959], [8.09, 5.97, 22.14], [6.377, 9.548, 20.439], [5.032, 0.333, 16.28], [7.926, 4.929, 16.439], [5.432, 2.503, 17.804], [1.262, 2.842, 16.556], [5.185, 0.888, 20.204], [3.89, 8.041, 18.288], [3.86, 7.827, 21.561], [1.55, 2.599, 20.433], [6.345, 9.225, 16.493], [2.373, 7.854, 20.146], [1.262, 9.55, 20.516], [2.761, 1.404, 16.74], [3.912, 0.64, 21.813], [8.84, 7.916, 18.424], [10.027, 6.567, 17.554], [9.282, 7.619, 21.717], [0.03, 6.03, 22.021], [5.085, 7.709, 19.964], [2.45, 4.392, 20.206], [7.922, 2.312, 15.064], [5.438, 1.331, 22.821], [4.106, 4.074, 18.352], [7.904, 7.954, 16.686], [8.308, 2.55, 22.521], [6.586, 5.919, 20.623], [3.645, 0.885, 14.948], [7.696, 0.46, 21.091], [2.427, 7.477, 16.609], [3.98, 4.528, 21.715], [6.695, 3.35, 16.433], [-0.093, 8.467, 15.285], [-0.035, 9.587, 17.908], [3.517, 6.064, 18.393], [3.136, 2.604, 21.884], [5.117, 4.542, 20.06], [2.019, 2.197, 14.474], [5.321, 4.866, 16.893], [5.208, 6.356, 21.997], [2.39, 0.736, 20.292], [1.343, 6.054, 20.452], [1.372, 9.106, 16.413], [7.923, 6.158, 18.999], [5.668, 3.883, 22.501], [3.181, 2.467, 18.983], [3.77, 5.979, 16.178], [5.005, 7.666, 16.68], [9.197, 4.58, 17.991], [6.497, 2.397, 21.582], [10.446, 6.638, 13.441], [4.861, 4.088, 13.733], [8.037, 9.832, 18.832], [2.72, 4.25, 16.713], [9.802, 8.885, 13.291], [8.246, 2.702, 17.886], [3.586, 3.581, 12.936], [2.759, 9.622, 11.735], [8.069, 7.525, 13.788], [8.747, 1.062, 15.3], [5.079, 3.025, 14.876], [9.257, 6.548, 15.48]]}, "run_times": ["melt and quench of 2 cells with the learned potential PET-MAD, 64 runs (156 atoms): 1,892 to 5,159 s each on 4 vCPUs (AMD EPYC, Intel Xeon).", "r²SCAN relaxation in VASP, 128 runs (156 atoms): 728 to 9,802 s each on 16 vCPUs (AMD EPYC, Intel Xeon).", "HSE06 single point in VASP, 4 runs (156 atoms): 1,035 to 1,265 s each on 16 vCPUs (AMD EPYC, Intel Xeon)."]}